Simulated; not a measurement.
{"formula": "LiBSe3", "space_group": "P-1", "property": "relaxed structure and formation energy", "method": {"name": "r²SCAN", "program": "dft", "known_error": "On compounds other than oxides and halides in our tests, it missed measured formation enthalpies by 0.06 eV per atom and volumes by 1.6% on average. Its competing phases and elements may have used any of our builds. Put on one zero, their energies agreed within 0.13 meV per atom in nine of ten, but about one magnetic run in fifty ended in another state."}, "notes": ["A learned potential took the relaxation's first steps, and DFT finished it. No distortion of lower symmetry was looked for, except any that an order of spins or orbitals brings, so the crystal may be unstable against one.", "The hull is built from a list of measured and predicted phases of these elements, in the same method. Most of those were relaxed by a learned potential and then loosely by DFT, which in a few left the potential's cell as it was.", "A label such as Se1 counts that element's sites, in the structure's order.", "The formation energy is relative to bcc Li, α-rhombohedral B and trigonal Se.", "The gap in r²SCAN is typically 20 to 30% too narrow, by our tests."], "structure": {"cell": {"a": 4.84, "b": 6.761, "c": 7.3, "alpha": 100.28, "beta": 92.27, "gamma": 91.89}, "sites": [["Li", "2i", 0.229, 0.3033, 0.4342], ["B", "2i", 0.2268, 0.7567, 0.1737], ["Se", "2i", 0.0082, 0.0162, 0.8387], ["Se", "2i", 0.2632, 0.693, 0.4196], ["Se", "2i", 0.3767, 0.6261, 0.9432]], "relaxed_in": "r²SCAN", "before_relaxation": {"source": "a calculated one from the Alexandria database", "space_group": "P-1", "cell": {"a": 4.888, "b": 6.877, "c": 7.327, "alpha": 100.35, "beta": 92.57, "gamma": 90.63}, "sites": [["Li", "2i", 0.2321, 0.3033, 0.4317], ["B", "2i", 0.2257, 0.7567, 0.1757], ["Se", "2i", 0.0081, 0.0148, 0.8365], ["Se", "2i", 0.2583, 0.6895, 0.4213], ["Se", "2i", 0.3789, 0.6293, 0.9447]]}}, "values": {"formation_energy_eV_per_atom": -0.499, "energy_above_hull_meV_per_atom": 54, "cohesive_energy_eV_per_atom": 3.57, "band_gap_eV": 1.65, "gap_is_direct": false, "least_direct_gap_eV": 1.73, "density_g_per_cm3": 3.6, "volume_Å3_per_atom": 23.47, "magnetic_order": "none", "dimensions_of_bonding": 3, "is_polar": false, "nearest_neighbours_Å": {"B–Se": 1.92, "Li–Se": 2.64}, "neighbours": {"Li": "4 Se at 2.64 to 2.84 Å [LiSe₄, with angles of 85 to 133°]", "B": "3 Se (1 at 1.92, 1 at 1.94 and 1 at 1.95 Å)", "Se1": "1 B at 1.95 Å, 1 Se at 2.41 Å (B–Se–Se 102°) and 1 Li at 2.84 Å", "Se2": "1 B at 1.92 Å and 3 Li (1 at 2.64, 1 at 2.65 and 1 at 2.66 Å)", "Se3": "1 B at 1.94 Å and 1 Se at 2.36 Å (B–Se–Se 99°)"}, "shortest_distances_of_other_pairs_Å": {"Li–Li": 3.54}, "lowest_mixture_of_other_formulas": [{"formula": "Li2B2Se5", "space_group": "C2/c", "share_of_atoms": 0.9, "formation_energy_eV_per_atom": -0.613, "structure_is_from": "the Materials Project"}, {"formula": "Se", "share_of_atoms": 0.1}], "energy_above_that_mixture_meV_per_atom": 54}, "notes_on_the_results": {"notes": ["Through its 4 Se, Li shares edges with 2 Li, and corners with 2 Li (Li–Se–Li 133°) and 4 B. Through its 3 Se, B shares corners with 4 Li.", "Another structure of this formula, one built by analogy with a form of RbBSe₃, in space group P2_1/c, lies 2 meV per atom below the crystal, which counts as a tie, and its volume is about 7% smaller.", "No moments survive from a start with parallel spins.", "The band gap is indirect, from the zone-boundary point k = (0.5, 0, −0.5) to the zone-boundary point k = (0, 0.5, −0.5). The least direct gap lies at the zone-boundary point k = (0.5, 0, −0.5). Here k is in the reciprocal axes of the conventional cell."]}, "run_times": {"relaxation_and_ground_state": ["The learned potential PET-MAD, first guess at the structure, which DFT may not use (10 atoms): 13 s on 4 vCPUs (Intel Xeon).", "r²SCAN single point (10 atoms, 48 k-points, spin-polarised): 33 s on 4 vCPUs (Intel Xeon).", "r²SCAN single point (10 atoms, 160 k-points): 4 s on 16 vCPUs (AMD EPYC).", "r²SCAN relaxation (10 atoms, 48 k-points, 9 steps): 14 s on 16 vCPUs (Intel Xeon).", "r²SCAN single point with band energies (10 atoms, 48 k-points, bands at 153 k-points): 8 s on 16 vCPUs (Intel Xeon).", "r²SCAN single point with band energies, 2 runs (10 atoms, 48 k-points): 21 s (bands at 15 k-points) and 25 s (bands at 45 k-points) on 4 vCPUs (Intel Xeon).", "Together these used 13 vCPU-minutes."]}}